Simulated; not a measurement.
{"formula": "Eu2ZnGe2OS6", "space_group": "P-42_1m", "property": "relaxed structure and ground state", "method": {"name": "B3LYP", "program": "our DFT code", "in_general": "The crystal is relaxed with density functional theory in our DFT code, a plane-wave PAW code, using B3LYP, a hybrid functional that was fitted to molecules, with a fifth of exact exchange, with spin. DFT starts from a learned potential's guess (PET-MAD or PET-OMat) where that lies near the starting structure, and from the starting structure too where the guess goes far. A few collinear magnetic orders are tried wherever a moment survives, and the relaxation keeps the starting symmetry unless such an order lowers it. All this is at 0 K, for perfectly ordered crystals, without zero-point energy, spin–orbit coupling, a Hubbard U or long-range dispersion forces. Here r²SCAN relaxes each crystal first and searches its magnetic orders. B3LYP then relaxes it again on a coarser k-mesh, and its energy is corrected to the usual mesh by the change that r²SCAN shows between the two. In HSE06, where we tested it, that leaves an error of about 2 meV per atom in an insulator, and up to 20 in a metal. Where both functionals give a crystal no moments and a gap of over 0.15 eV, and r²SCAN shows that the coarser mesh displaces its structure, that is corrected in the same way.", "caveats": ["With divalent europium a hybrid's gap can depend on the code. In HSE06, on the same structures of 18 such crystals, VASP's gap was 6 to about 75% narrower than that of our DFT code, with a median of 13%. The difference was mostly about 0.2 eV, so it matters most in narrow gaps. Our DFT code is probably nearer to HSE06's own result, since its all-electron and PAW gaps agreed within 3% in three such crystals, though no independent code has confirmed that."]}, "notes": ["Eu's 4f electrons are in the valence. Functionals often place such levels poorly, and we haven't tested B3LYP on them."], "structure": {"cell": {"a": 9.569, "c": 6.304}, "sites": [["Eu", "4e", 0.8404, 0.6596, 0.0009], ["Ge", "4e", 0.8745, 0.3745, 0.5735], ["Zn", "2b", 0.5, 0.5, 0.5], ["S", "8f", 0.6786, 0.4378, 0.741], ["S", "4e", 0.867, 0.367, 0.229], ["O", "2c", 0, 0.5, 0.6886]], "relaxed_in": "B3LYP", "starting_structure": "a measured one from the Crystallography Open Database", "before_relaxation": {"space_group": "P-42_1m", "cell": {"a": 9.384, "c": 6.151}, "sites": [["Eu", "4e", 0.8422, 0.6578, 0.002], ["Ge", "4e", 0.8729, 0.3729, 0.5793], ["Zn", "2b", 0.5, 0.5, 0.5], ["S", "8f", 0.6759, 0.4372, 0.7482], ["S", "4e", 0.8651, 0.3651, 0.2311], ["O", "2c", 0, 0.5, 0.6976]]}}, "values": {"volume_Å3_per_atom": 24.05, "density_g_per_cm3": 4.16, "formation_energy_eV_per_atom": -1.41, "band_gap_eV": 1.98, "least_direct_gap_eV": 2.02, "magnetic_order": "ferromagnetic", "net_spin_moment_μB_per_formula_unit": 14.0, "largest_atomic_spin_moment_μB": 6.89}, "measured": ["The calculation began from the structure of COD 7249574 (Wang et al., CrystEngComm, 2024, doi:10.1039/D4CE01051E)."], "notes_on_the_results": {"notes": ["Relaxed Eu₂ZnGe₂OS₆: space group P-42_1m, 24 atoms in the primitive cell, 24.05 Å³ per atom, 4.16 g/cm³", "Neighbours: Eu has 1 O at 2.92 Å and 7 S (2 at 3.10, 2 at 3.13 and 3 at 3.16 Å). Ge has 1 O at 1.85 Å and 3 S (1 at 2.17 and 2 at 2.24 Å) [GeOS₃ tetrahedron, angles 101 to 117°]. Zn has 4 S at 2.36 Å [ZnS₄ tetrahedron, angles 100 to 114°]. S1 has 1 Ge at 2.24 Å, 1 Zn at 2.36 Å (Ge–S–Zn 112°) and 2 Eu at 3.10 and 3.13 Å. S2 has 1 Ge at 2.17 Å and 3 Eu at 3.16 Å. O has 2 Ge at 1.85 Å (134° apart) and 2 Eu at 2.92 Å. The shortest Ge–Ge distance is 3.40 Å, Ge–Zn 3.81 Å and Eu–Ge 3.85 Å.", "Formation energy: −1.410 eV per atom, from distorted bcc Eu (space group Cmme, antiferromagnetic in the lowest state that our search found in B3LYP), hcp Zn (space group P6_3/mmc), Ge (space group Fd-3m), O₂ molecules and orthorhombic S₈ (space group Fddd).", "Magnetism: undecided, since B3LYP can't rank its best parallel and opposed orders. The results here are for the one that is ferromagnetic, with a net moment of 14.00 μB per formula unit (μ₀M = 0.565 T). The moments within atomic spheres, whose radii are about 0.4 of each atom's shortest bond and so grow with it, are Eu 6.89 μB. r²SCAN searched the magnetic orders from 11 collinear starts, and its best with opposed spins was then relaxed in B3LYP, as were parallel spins. In B3LYP it lies 0.1 meV per Eu below them, which is too little to rank them. In r²SCAN itself, the best order with opposed spins lies 0.3 meV per Eu below parallel spins. The parallel state has little or no gap there.", "r²SCAN had relaxed the crystal to 22.48 Å³ per atom.", "Band gap (B3LYP): 1.98 eV, indirect, from Z to Γ. Both edges belong to the majority spin. The least direct gap within one spin is 2.02 eV, at Γ. On this structure r²SCAN's gap is 0.12 eV, and its least direct gap within one spin is 0.14 eV."]}, "run_times": {"this_calculation": ["The learned potential PET-OMat, first guess at the structure, which DFT may not use (24 atoms): 8 s on 4 vCPUs (Intel Xeon).", "Our DFT code, r²SCAN single point, 7 runs (spin-polarised): from 29 s (24 atoms, 8 k-points) to 92 s (24 atoms, 36 k-points, light settings) on 4 vCPUs (Intel Xeon), summing to 7.5 min.", "Our DFT code, r²SCAN single point, 15 runs (spin-polarised): from 14 s (24 atoms, 24 k-points, light settings) to 86 s (48 atoms, 18 k-points, light settings) on 16 vCPUs, summing to 9.1 min.", "Our DFT code, r²SCAN relaxation (24 atoms, 45 k-points, spin-polarised, 5 steps): 25 s on 16 vCPUs (AMD EPYC).", "Our DFT code, r²SCAN+U single point, 7 runs (spin-polarised): from 43 s (24 atoms, 16 k-points, light settings) to 1.7 min (48 atoms, 8 k-points, light settings) on 4 vCPUs (Intel Xeon), summing to 8.8 min.", "Our DFT code, r²SCAN+U single point, 8 runs (spin-polarised): from 10 s (48 atoms, 2×2×2 k-mesh, light settings) to 77 s (24 atoms, 72 k-points) on 16 vCPUs, summing to 3.7 min.", "Our DFT code, B3LYP single point, 2 runs (24 atoms, spin-polarised): 63 s (16 k-points) and 89 s (8 k-points) on 16 vCPUs.", "Our DFT code, B3LYP single point (48 atoms, 4 k-points, spin-polarised): 31 s on 32 vCPUs (AMD EPYC).", "Our DFT code, PBEsol+U single point, 2 runs (spin-polarised): 36 s (24 atoms, 8 k-points) and 41 s (48 atoms, 4 k-points) on 4 vCPUs (Intel Xeon).", "Our DFT code, B3LYP single point (24 atoms, 8 k-points, spin-polarised): 4.2 min on 16 vCPUs (AMD EPYC).", "Our DFT code, B3LYP single point (48 atoms, 4 k-points, spin-polarised): 4.8 min on 32 vCPUs (AMD EPYC).", "Our DFT code, B3LYP relaxation (48 atoms, 4 k-points, spin-polarised, 7 steps): 3.2 min on 32 vCPUs (AMD EPYC).", "Our DFT code, B3LYP relaxation (24 atoms, 8 k-points, spin-polarised, 6 steps): 3.2 min on 16 vCPUs (AMD EPYC).", "Our DFT code, r²SCAN single point with band energies, 2 runs (24 atoms, 72 k-points, spin-polarised): 54 s (bands at 17 k-points) and 76 s (bands at 34 k-points) on 16 vCPUs.", "Our DFT code, B3LYP single point with band energies (24 atoms, 16 k-points, bands at 2 k-points, spin-polarised): 2.3 min on 16 vCPUs (AMD EPYC).", "Together these used 13 vCPU-hours."]}}